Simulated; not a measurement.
{"formula": "C12H9FN2O", "space_group": "Cc", "property": "band gap under pressure", "method": {"name": "r²SCAN+rVV10, from cells of slightly less and more volume with the shape and atoms relaxed, at 0 K", "program": "dft", "known_error": "In our tests of r²SCAN on nine mostly stiff crystals without moments, the gap's dE/d ln V was on average 1.0 eV from the measured one and its dE/dP 7 meV per GPa, though a soft crystal's error per GPa can be many times that."}, "notes": ["Its molecules, chains or layers are only weakly bound to one another, so the modulus, and any slope per GPa, is rough.", "The remaining notes are on the crystal's structure and ground state.", "In a crystal of molecules, the gap in r²SCAN+rVV10 was typically 35 to 45% narrower than by G₀W₀ in our tests."], "caution": "Some of these results are doubtful; see the notes after them.", "values": {"gap_slope_with_pressure_meV_per_GPa": -53.1, "gap_slope_with_log_volume_eV": 0.63, "least_direct_gap_slope_with_log_volume_eV": 0.47, "hydrostatic_bulk_modulus_GPa": 11.9}, "structure": {"cell": {"a": 10.983, "b": 12.816, "c": 7.594, "beta": 114.07}, "sites": [["C", "4a", 0, 0.0035, 0], ["C", "4a", 0.0298, 0.197, 0.3832], ["C", "4a", 0.0408, 0.2387, 0.8289], ["C", "4a", 0.0548, 0.4201, 0.0217], ["C", "4a", 0.127, 0.0338, 0.532], ["C", "4a", 0.1423, 0.338, 0.1004], ["C", "4a", 0.1417, 0.1346, 0.473], ["C", "4a", 0.3568, 0.0039, 0.2551], ["C", "4a", 0.3916, 0.4392, 0.9078], ["C", "4a", 0.4023, 0.3392, 0.8475], ["C", "4a", 0.4485, 0.1837, 0.238], ["C", "4a", 0.4537, 0.0916, 0.3381], ["H", "4a", 0.039, 0.1658, 0.7555], ["H", "4a", 0.0401, 0.2761, 0.3419], ["H", "4a", 0.0644, 0.4921, 0.1006], ["H", "4a", 0.2215, 0.3444, 0.244], ["H", "4a", 0.2134, 0.1124, 0.1023], ["H", "4a", 0.2401, 0.1634, 0.4988], ["H", "4a", 0.3151, 0.2903, 0.7799], ["H", "4a", 0.3763, 0.1948, 0.0915], ["H", "4a", 0.4866, 0.4201, 0.5504], ["O", "4a", 0.387, 0.0862, 0.8093], ["N", "4a", 0.135, 0.2478, 0.0081], ["N", "4a", 0.2353, 0.0338, 0.1213], ["F", "4a", 0.2698, 0.4759, 0.8803]], "relaxed_in": "r²SCAN+rVV10", "starting_structure": "a measured one from the Crystallography Open Database"}, "ground_state": {"method": "r²SCAN+rVV10", "program": "dft", "energy_above_hull_meV_per_atom": 257, "band_gap_eV": 3.13, "magnetic_order": "none"}, "notes_on_the_results": {"notes": ["With 2% less and more volume (steps of 0.02 in ln V), and the shape and atoms relaxed, the pressure changes by +0.26 and −0.22 GPa, which is a bulk modulus of 11.9 GPa. Each 1% of volume changes a by 0.12%, b by 0.09% and c by 0.88%, and the angles too.", "The r²SCAN+rVV10 gap changes by −13 meV when squeezed and by +12 meV when stretched, so dE/d ln V is 0.63 eV and dE/dP is −53.1 meV per GPa.", "The least direct gap changes by −10 meV when squeezed and by +9 meV when stretched, so its dE/d ln V is 0.47 eV and its dE/dP is −39.7 meV per GPa.", "A slope of under 1 eV in the volume is within the method's error, so even its sign is unsure.", "The remaining notes are on the crystal's structure and ground state.", "Its volume ends 5% smaller than in the measured structure from which it began. The calculation leaves out thermal and zero-point expansion."]}, "run_times": {"this_property": ["r²SCAN+rVV10 relaxation in a fixed cell, 9 runs (50 atoms, 80 k-points): from 30 s (1 step) to 2.0 min (9 steps) on 16 vCPUs, summing to 9.4 min.", "r²SCAN+rVV10 single point with band energies, 3 runs (50 atoms, bands at 42 k-points): from 18 s (3×3×3 k-mesh) to 30 s (24 k-points) on 16 vCPUs (Intel Xeon), summing to 74 s.", "Together these used 2.8 vCPU-hours."]}}